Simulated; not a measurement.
{"formula": "V5W(PO4)6", "space_group": "P1", "property": "orbital make-up of the electronic states", "method": {"name": "r²SCAN+U (U = 1 eV on V and 3 eV on W), with Löwdin's projections of the states", "program": "our DFT code", "known_error": "In our tests on eleven compounds of Cr to Ni, VASP's U, which acts on other orbitals than our DFT code's, gave the d states 1 to 9 points more of the valence edge, in one made the lowest empty state another band's, and moved the d states' centre up by up to 0.4 eV and the anion's p down by up to 0.6 in the five where those were compared, while another choice of orbitals often changes a share by 10 to 60% of itself."}, "notes": ["Our DFT code projects the states on free atoms' orbitals, made orthogonal by Löwdin's method, and our own script averages over energy, so counts and shares are approximate.", "A shell's centre is the mean energy of the middle 80% of its filled states, over all its element's atoms, and its marks are the means around their 10% and 90% points. Its count includes its share of the bonds, so a formally empty shell has one too.", "What a shell has below the lowest energy that is counted, as in the 2s bands of N, O and F, is left out, so its count can be short.", "Energies are from the valence-band top, and states are counted down to −12 eV. A shell may have gaps between its marks, so its centre is a mean and needn't be a level. Weight in a distant band can pull a mark far out, and the centre too.", "The U lowers the filled states of the shell that it acts on and raises the empty ones, so these figures depend on its size.", "The shares of the highest filled and the lowest empty state are means over any states that are degenerate with them. Those within 0.3 eV can differ, since a flatter band nearby can outweigh that state.", "The rest of the states lies in shells that aren't named, such as most elements' outer s, or in no orbital, as between the atoms. Most metals' empty p shells aren't projected on, so their neighbours' counts and shares take in part of that weight.", "These states are calculated without spin–orbit coupling, which would split W 5d.", "The remaining notes are on the crystal's structure and ground state.", "The gap in r²SCAN+U may be too narrow, but a U on Mo or W can also open a gap in a crystal that is really a metal.", "The magnetic orders were compared without spin–orbit coupling, which is strong on W, and can change which is lowest.", "r²SCAN+U can choose the wrong magnetic order, or give one to a crystal that really has none.", "With a U, an order of the d orbitals can distort a crystal far more than it really does."], "caution": "The crystal's structure or ground state is in some doubt; see the notes after the results.", "structure": {"cell": {"a": 8.468, "b": 8.515, "c": 8.528, "alpha": 60.6, "beta": 60.99, "gamma": 60.96}, "sites": [["V", "1a", 0, 0, 0], ["V", "1a", 0.1418, 0.1378, 0.1407], ["V", "1a", 0.4996, 0.4989, 0.5005], ["V", "1a", 0.642, 0.6394, 0.6393], ["V", "1a", 0.8561, 0.8594, 0.8592], ["W", "1a", 0.3556, 0.3561, 0.3567], ["P", "1a", 0.0359, 0.7519, 0.4583], ["P", "1a", 0.2461, 0.5427, 0.9528], ["P", "1a", 0.4569, 0.0347, 0.7528], ["P", "1a", 0.5433, 0.953, 0.2478], ["P", "1a", 0.7533, 0.4577, 0.0356], ["P", "1a", 0.9516, 0.2452, 0.5432], ["O", "1a", 0.0006, 0.1787, 0.3879], ["O", "1a", 0.0078, 0.8039, 0.6162], ["O", "1a", 0.0569, 0.9088, 0.2609], ["O", "1a", 0.0891, 0.7371, 0.9464], ["O", "1a", 0.1122, 0.3174, 0.5007], ["O", "1a", 0.1803, 0.3852, 0.0006], ["O", "1a", 0.2378, 0.5872, 0.4343], ["O", "1a", 0.26, 0.0574, 0.9071], ["O", "1a", 0.3187, 0.4987, 0.1127], ["O", "1a", 0.3871, 0.9992, 0.1797], ["O", "1a", 0.4081, 0.5561, 0.7609], ["O", "1a", 0.4371, 0.2369, 0.5866], ["O", "1a", 0.497, 0.8853, 0.6817], ["O", "1a", 0.4979, 0.1127, 0.3195], ["O", "1a", 0.5552, 0.76, 0.41], ["O", "1a", 0.588, 0.4353, 0.2365], ["O", "1a", 0.614, 0.0071, 0.8105], ["O", "1a", 0.6828, 0.4962, 0.8845], ["O", "1a", 0.7377, 0.9468, 0.0925], ["O", "1a", 0.7587, 0.4055, 0.5577], ["O", "1a", 0.8078, 0.6157, 0.0086], ["O", "1a", 0.8859, 0.6797, 0.4943], ["O", "1a", 0.9096, 0.2611, 0.0572], ["O", "1a", 0.9454, 0.088, 0.739]], "relaxed_in": "r²SCAN+U (U = 1 eV on V and 3 eV on W)", "starting_structure": "a calculated one from the Alexandria database"}, "values": {"filled_shells": {"V 3d": {"electrons_per_atom": 3.2, "centre_eV": -2.06, "lower_mark_eV": -7.2, "upper_mark_eV": -0.2}, "W 5d": {"electrons_per_atom": 3.3, "centre_eV": -6.44, "lower_mark_eV": -10.9, "upper_mark_eV": -1.4}, "P 3p": {"electrons_per_atom": 1.0, "centre_eV": -7.51, "lower_mark_eV": -9.2, "upper_mark_eV": -4.5}, "O 2p": {"electrons_per_atom": 5.0, "centre_eV": -5.35, "lower_mark_eV": -9.0, "upper_mark_eV": -2.9}}, "shares_within_0.3_eV_of_the_valence_band_top_percent": {"V 3d": 91, "O 2p": 7, "the rest": 1}, "shares_within_0.3_eV_of_the_conduction_band_bottom_percent": {"W 5d": 42, "V 3d": 33, "O 2p": 19, "P 3p": 2, "the rest": 4}, "shares_of_the_highest_filled_state_percent": {"V 3d": 90, "O 2p": 8, "the rest": 1}, "shares_of_the_lowest_empty_state_percent": {"W 5d": 64, "O 2p": 23, "V 3d": 6, "P 3p": 2, "the rest": 5}, "other_spins_edge_below_the_valence_band_top_eV": 0.43, "other_spins_edge_above_the_conduction_band_bottom_eV": 0.17, "top_and_bottom_have_opposite_spins": false}, "ground_state": {"method": "r²SCAN+U", "program": "our DFT code", "energy_above_hull_meV_per_atom": 33, "magnetic_order": "ferrimagnetic", "kind_of_order_is_decided_in_this_method": false}, "notes_on_the_results": {"notes": ["The remaining notes are on the crystal's structure and ground state.", "The crystal's structure is within 0.1 Å of space group R3.", "The crystal's relaxation began in space group R3 with 36 atoms in the primitive cell, and didn't keep that symmetry.", "The lowest calculated mixture of competing phases rests on the fitted energy of W, with which that metal's compounds are usually off by 0.1 eV for each of its atoms, and seldom by over 0.3. Alloys and other metal-rich compounds of W are left out in r²SCAN+U, and one of them might lower the mixture.", "The magnetic order is undecided, since the lowest states are too close to rank with confidence.", "The electrons with a U may settle in several states, and this is the lowest that a search found in this cell."]}, "run_times": {"this_property": ["Our DFT code, r²SCAN+U single point with density of states (36 atoms, 4×4×4 k-mesh, 8×8×8 k-mesh for the density of states, spin-polarised): 12 min on 16 vCPUs (AMD EPYC)."]}}